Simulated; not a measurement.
{"formula": "PtH14C10O4", "space_group": "P-1", "property": "Bader charges", "method": {"name": "r²SCAN+rVV10, with Bader's analysis of the density", "program": "our DFT code", "known_error": "In our tests on over 100 crystals, our DFT code's and VASP's mean charges of an element differed by 0.01 e in the median, and by about 0.3 e at most, in perchlorates, where our DFT code's match a calculation with all the electrons."}, "notes": ["Sites are numbered by element in the order of the structure's list, and are given only where an element's atoms differ by 0.05 e or more.", "A Bader charge is not an oxidation state: in a salt it's usually smaller, and in an alloy it also counts how the atoms share the space.", "Our own script averages the atoms' charges, and gives any maximum of the density on a bond between two like atoms of a non-metal or metalloid to those atoms.", "The values leave out spin–orbit coupling.", "The remaining notes are on the crystal's structure and ground state.", "In a crystal of molecules, the gap in r²SCAN+rVV10 was typically 35 to 45% narrower than by G₀W₀ in our tests.", "With spin–orbit coupling a gap in r²SCAN+rVV10 is usually too narrow, so it needn't be nearer the real one than the gap without."], "values": {"mean_charges_e": {"Pt": 0.98, "H": 0.05, "C": 0.28, "O": -1.13}, "charges_of_unlike_sites_e": {"C1": 0.74, "C2": -0.04, "C3": 0.76, "C4": -0.01, "C5": -0.04}, "mean_basin_volumes_Å3": {"Pt": 21.7, "H": 6.5, "C": 9.0, "O": 14.2}}, "structure": {"cell": {"a": 5.68, "b": 6.811, "c": 7.897, "alpha": 80.48, "beta": 70.44, "gamma": 64.95}, "sites": [["Pt", "1a", 0, 0, 0], ["H", "2i", 0.117, 0.1274, 0.4933], ["H", "2i", 0.1615, 0.3722, 0.4049], ["H", "2i", 0.3525, 0.5733, 0.7752], ["H", "2i", 0.3837, 0.3881, 0.0727], ["H", "2i", 0.3665, 0.6739, 0.2958], ["H", "2i", 0.4446, 0.1226, 0.3705], ["H", "2i", 0.3572, 0.4178, 0.6124], ["C", "2i", 0.1898, 0.1781, 0.2073], ["C", "2i", 0.228, 0.201, 0.3806], ["C", "2i", 0.2799, 0.2862, 0.88], ["C", "2i", 0.2878, 0.2889, 0.0543], ["C", "2i", 0.4123, 0.4096, 0.7335], ["O", "2i", 0.0684, 0.0534, 0.2154], ["O", "2i", 0.1733, 0.1829, 0.829]], "relaxed_in": "r²SCAN+rVV10", "starting_structure": "a measured one from the Crystallography Open Database"}, "ground_state": {"method": "r²SCAN+rVV10", "program": "our DFT code", "energy_above_hull_meV_per_atom": 189, "magnetic_order": "none"}, "notes_on_the_results": {"notes": ["The remaining notes are on the crystal's structure and ground state.", "Its volume ends 6% smaller than in the measured structure from which it began. The calculation leaves out thermal and zero-point expansion."]}, "run_times": {"this_property": ["Our DFT code, r²SCAN+rVV10 single point with Bader charges (29 atoms, 168 k-points): 20 s on 16 vCPUs (AMD EPYC)."]}}